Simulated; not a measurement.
{"formula": "MnGaIrO6", "space_group": "C2/c", "property": "orbital make-up of the electronic states", "method": {"name": "r²SCAN+U (U = 1.7 eV on Mn), with Löwdin's projections of the states", "program": "our DFT code", "known_error": "In our tests on eleven compounds of Cr to Ni, VASP's U, which acts on other orbitals than our DFT code's, gave the d states 1 to 9 points more of the valence edge, in one made the lowest empty state another band's, and moved the d states' centre up by up to 0.4 eV and the anion's p down by up to 0.6 in the five where those were compared, while another choice of orbitals often changes a share by 10 to 60% of itself."}, "notes": ["Our DFT code projects the states on free atoms' orbitals, made orthogonal by Löwdin's method, and our own script averages over energy, so counts and shares are approximate.", "A shell's centre is the mean energy of the middle 80% of its filled states, over all its element's atoms, and its marks are the means around their 10% and 90% points. Its count includes its share of the bonds, so a formally empty shell has one too.", "What a shell has below the lowest energy that is counted, as in the 2s bands of N, O and F, is left out, so its count can be short.", "Energies are from the valence-band top, and states are counted down to −12 eV, or −17 for Ga 4s. A shell may have gaps between its marks, so its centre is a mean and needn't be a level. Weight in a distant band can pull a mark far out, and the centre too.", "The U lowers the filled states of the shell that it acts on and raises the empty ones, so these figures depend on its size.", "The shares of the highest filled and the lowest empty state are means over any states that are degenerate with them. Those within 0.3 eV can differ, since a flatter band nearby can outweigh that state.", "The rest of the states lies in shells that aren't named, such as most elements' outer s, or in no orbital, as between the atoms. Most metals' empty p shells aren't projected on, so their neighbours' counts and shares take in part of that weight.", "These states are calculated without spin–orbit coupling, which would split Ir 5d, and could mix or swap the make-up of the band edges.", "The remaining notes are on the crystal's structure and ground state.", "The ground state's band edges weren't searched for again with spin–orbit coupling, so its gap with that may be too wide. The ground state's two gaps alone don't show whether spin–orbit coupling has inverted the bands.", "The magnetic orders were compared without spin–orbit coupling, which is strong on Ir, and can change which is lowest.", "r²SCAN+U can choose the wrong magnetic order, or give one to a crystal that really has none.", "With a U, an order of the d orbitals can distort a crystal far more than it really does."], "caution": "The crystal's structure or ground state is in some doubt; see the notes after the results.", "values": {"filled_shells": {"Mn 3d": {"electrons_per_atom": 4.8, "centre_eV": -3.98, "lower_mark_eV": -6.3, "upper_mark_eV": -1.4}, "Ga 4s": {"electrons_per_atom": 0.5, "centre_eV": -6.48, "lower_mark_eV": -8.0, "upper_mark_eV": -2.7}, "Ga 4p": {"electrons_per_atom": 0.6, "centre_eV": -5.08, "lower_mark_eV": -7.2, "upper_mark_eV": -2.3}, "Ir 5d": {"electrons_per_atom": 6.1, "centre_eV": -4.83, "lower_mark_eV": -7.5, "upper_mark_eV": -0.7}, "O 2p": {"electrons_per_atom": 4.9, "centre_eV": -3.7, "lower_mark_eV": -7.0, "upper_mark_eV": -1.1}}, "shares_within_0.3_eV_of_the_valence_band_top_percent": {"O 2p": 62, "Ir 5d": 26, "Mn 3d": 9, "Ga 4p": 1, "the rest": 2}, "shares_within_0.3_eV_of_the_conduction_band_bottom_percent": {"O 2p": 49, "Ir 5d": 39, "Mn 3d": 8, "Ga 4s": 1, "the rest": 3}, "shares_of_the_highest_filled_state_percent": {"O 2p": 62, "Ir 5d": 19, "Mn 3d": 15, "Ga 4p": 1, "the rest": 3}, "shares_of_the_lowest_empty_state_percent": {"O 2p": 47, "Ir 5d": 41, "Mn 3d": 8, "Ga 4s": 1, "the rest": 3}}, "structure": {"cell": {"a": 5.106, "b": 8.469, "c": 8.593, "beta": 93.52}, "sites": [["Mn", "4a", 0, 0, 0], ["Ga", "4e", 0, 0.3276, 0.25], ["Ir", "4e", 0, 0.6636, 0.25], ["O", "8f", 0.1385, 0.497, 0.6272], ["O", "8f", 0.1604, 0.1696, 0.6306], ["O", "8f", 0.1647, 0.1673, 0.1265]], "relaxed_in": "r²SCAN+U (U = 1.7 eV on Mn)", "starting_structure": "a calculated one from the Alexandria database"}, "ground_state": {"method": "r²SCAN+U", "program": "our DFT code", "energy_above_hull_meV_per_atom": 135, "magnetic_order": "antiferromagnetic"}, "notes_on_the_results": {"notes": ["The remaining notes are on the crystal's structure and ground state.", "The crystal's relaxation began in space group P-31c with 18 atoms in the primitive cell, and didn't keep that symmetry.", "Against the structure on which the magnetic orders were first compared, the lowest one's relaxation strains the crystal by up to 5.6% and shifts atoms by up to 0.13 Å.", "The electrons with a U may settle in several states, and this is the lowest that a search found in this cell.", "The crystal has moments on Ir, which has no U, and in our tests on such compounds so narrow a gap in r²SCAN+U was typically a seventh of HSE06's."]}, "run_times": {"this_property": ["Our DFT code, r²SCAN+U single point with density of states (36 atoms, 96 k-points, 539-point k-mesh for the density of states, spin-polarised): 4.9 min on 16 vCPUs (AMD EPYC)."]}}